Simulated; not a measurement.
{"formula": "Cu6ZrWS8", "space_group": "F-43m", "property": "Bader charges", "method": {"name": "r²SCAN, with Bader's analysis of the density", "program": "our DFT code", "known_error": "In our tests on over 100 crystals, our DFT code's and VASP's mean charges of an element differed by 0.01 e in the median, and by about 0.3 e at most, in perchlorates, where our DFT code's match a calculation with all the electrons."}, "notes": ["Sites are numbered by element in the order of the structure's list, and are given only where an element's atoms differ by 0.05 e or more.", "A Bader charge is not an oxidation state: in a salt it's usually smaller, and in an alloy it also counts how the atoms share the space.", "Our own script averages the atoms' charges, and gives any maximum of the density on a bond between two like atoms of a non-metal or metalloid to those atoms.", "The values leave out spin–orbit coupling.", "The remaining notes are on the crystal's structure and ground state.", "r²SCAN puts Cu's and Ag's filled d levels too high, so such a compound's gap is typically 0.6 to 1.1 eV too narrow, and can close."], "values": {"mean_charges_e": {"Cu": 0.49, "Zr": 1.87, "W": 1.54, "S": -0.79}, "charges_of_unlike_sites_e": {"S1": -0.89, "S2": -0.7}, "mean_basin_volumes_Å3": {"Cu": 14.2, "Zr": 12.8, "W": 13.7, "S": 27.5}}, "structure": {"cell": {"a": 10.996}, "sites": [["Cu", "24f", 0.2539, 0, 0], ["Zr", "4a", 0, 0, 0], ["W", "4b", 0.5, 0.5, 0.5], ["S", "16e", 0.1258, 0.1258, 0.1258], ["S", "16e", 0.6185, 0.6185, 0.6185]], "relaxed_in": "r²SCAN", "starting_structure": "a calculated one, made by putting other elements into a structure from the Materials Project or the Crystallography Open Database and relaxing it with the learned potential PET-OMat"}, "ground_state": {"method": "r²SCAN", "program": "our DFT code", "energy_above_hull_meV_per_atom": 32, "magnetic_order": "none"}, "run_times": {"this_property": ["Our DFT code, r²SCAN single point with Bader charges (16 atoms, 5×5×5 k-mesh): 37 s on 4 vCPUs (AMD EPYC)."]}}